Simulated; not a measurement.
{"formula": "Tl2S5", "space_group": "P2_12_12_1", "property": "dielectric response", "method": {"name": "r²SCAN perturbation theory for the field, and r²SCAN+rVV10 finite displacements for the vibrations, at 0 K", "program": "dft", "known_error": "In our tests against measurements, in r²SCAN, electronic permittivities of main-group and closed-shell compounds were typically 4% too high (65 crystals), and static ones under 20 were 4% off (85, mostly measured at room temperature)."}, "notes": ["The indices and the reflectance, at normal incidence, hold well below the gap and above the vibrations, and the polarisability is by Clausius and Mossotti's relation. A single permittivity is a mean over directions, and the single index and the reflectance follow from the mean electronic permittivity. The principal indices are listed lowest first, and the birefringence is their spread.", "Tensors have x along a and y in the plane of a and b, and a Born tensor is that of the atom at its site's listed position, with a row for each direction of the field. An element's sites are numbered in the structure's order.", "The listed frequencies are harmonic, at Γ and transverse, with each degenerate set given once. Stability away from Γ wasn't calculated.", "The static permittivity is for a cell that keeps its shape, so it leaves out any part from a piezoelectric strain.", "The values leave out spin–orbit coupling.", "The remaining notes are on the crystal's structure and ground state.", "The gap in r²SCAN+rVV10 is typically 20 to 30% too narrow, by our tests."], "caution": "Some of these results are doubtful; see the notes after them.", "values": {"static_permittivity": 15.7, "electronic_permittivity": 6.73, "ionic_permittivity": 8.99, "refractive_index": 2.59, "principal_refractive_indices": [2.536, 2.588, 2.657], "birefringence": 0.122, "reflectance_below_the_gap": 0.197, "electronic_polarisability_Å3_per_formula_unit": 28.2, "static_permittivity_tensor": [[15.1, 0, 0], [0, 16.0, 0], [0, 0, 16.1]], "electronic_permittivity_tensor": [[7.06, 0, 0], [0, 6.43, 0], [0, 0, 6.7]], "born_charges_e": [{"site": "Tl1", "mean": 2.09, "tensor": [[1.74, 0.09, 0.29], [-0.08, 2.15, -0.2], [0.25, -0.03, 2.38]]}, {"site": "Tl2", "mean": 1.96, "tensor": [[2.19, 0.28, -0.2], [0.32, 2.06, 0.34], [0.11, 0.36, 1.64]]}, {"site": "S1", "mean": -1.74, "tensor": [[-1.62, -0.29, -0.33], [0.47, -1.75, 0.1], [-0.44, 0, -1.84]]}, {"site": "S2", "mean": -0.04, "tensor": [[-0.45, 0.41, 0], [0.38, 0.55, 0.29], [-0.05, 0.29, -0.21]]}, {"site": "S3", "mean": -0.2, "tensor": [[-0.43, -0.43, 0.44], [0.2, -0.63, 0.01], [0.53, -0.2, 0.47]]}, {"site": "S4", "mean": -1.91, "tensor": [[-2.08, -0.02, -0.15], [0.48, -1.69, 0.32], [0.29, -0.45, -1.98]]}, {"site": "S5", "mean": -0.17, "tensor": [[0.64, -0.26, 0.32], [0.11, -0.69, 0.08], [0, -0.44, -0.46]]}], "infrared_active_frequencies_cm-1": [19, 27, 29, 31, 34, 35, 35, 40, 42, 43, 45, 47, 47, 50, 51, 52, 56, 58, 66, 66, 69, 72, 77, 78, 85, 90, 94, 103, 107, 111, 112, 119, 122, 123, 129, 137, 139, 149, 154, 172, 175, 186, 257, 259, 261, 262, 268, 268, 372, 373, 375, 428, 429, 429, 469, 470, 472, 487, 488, 491], "permittivity_that_each_adds": [0.01, 0.36, 0.11, 0.19, 0.06, 0.0, 0.0, 0.0, 0.31, 0.0, 0.07, 0.01, 0.0, 0.53, 0.11, 1.24, 1.08, 0.89, 0.09, 0.13, 0.23, 0.31, 0.32, 0.01, 0.0, 0.03, 0.59, 0.22, 0.07, 0.03, 0.52, 0.43, 0.04, 0.09, 0.19, 0.01, 0.29, 0.06, 0.0, 0.14, 0.04, 0.0, 0.0, 0.05, 0.0, 0.0, 0.01, 0.02, 0.01, 0.0, 0.0, 0.0, 0.0, 0.0, 0.04, 0.0, 0.0, 0.03, 0.0, 0.0], "other_optical_frequencies_cm-1": [19, 20, 30, 31, 40, 53, 57, 68, 78, 87, 110, 123, 132, 142, 178, 252, 262, 374, 429, 471, 490], "highest_polar_longitudinal_frequency_cm-1": 491}, "structure": {"cell": {"a": 6.53, "b": 6.656, "c": 16.552}, "sites": [["Tl", "4a", 0.075, 0.2047, 0.3516], ["Tl", "4a", 0.1635, 0.4018, 0.9684], ["S", "4a", 0.0683, 0.7473, 0.327], ["S", "4a", 0.0745, 0.6211, 0.6997], ["S", "4a", 0.082, 0.3687, 0.6247], ["S", "4a", 0.0759, 0.9339, 0.9792], ["S", "4a", 0.2692, 0.8312, 0.6493]], "relaxed_in": "r²SCAN+rVV10", "starting_structure": "a measured one from the Crystallography Open Database"}, "ground_state": {"method": "r²SCAN+rVV10", "program": "dft", "energy_above_hull_meV_per_atom": 0, "magnetic_order": "none"}, "notes_on_the_results": {"notes": ["Of the 8.99 that the ions add to the mean permittivity, 1.24 comes from the vibration at 52 cm⁻¹ (kinetic energy 69% S and 31% Tl), 1.08 from that at 56 cm⁻¹ (86% S and 14% Tl) and 0.89 from that at 58 cm⁻¹ (72% S and 28% Tl). The lowest vibration that adds 0.1 or more is at 27 cm⁻¹ (90% Tl), and adds 0.36. The polar vibrations' mean frequency, weighted by what each adds and taken over inverse squares, is 56 cm⁻¹.", "The lowest optical vibration's kinetic energy is 76% Tl and 24% S, and the highest one's 100% S.", "The lowest frequency is too near zero to tell whether the crystal would distort, since for such a vibration a real one under 20 cm⁻¹ can't be told from an imaginary one."]}, "run_times": {"this_property": ["r²SCAN+rVV10 finite-difference Γ-point phonons with their ground state (28 atoms, 24 k-points): 15 s on one H100 GPU.", "r²SCAN DFPT permittivity and Born charges with their ground state (28 atoms, 24 k-points, further k-points of its own for the field's response): 69 s on 16 vCPUs (AMD EPYC).", "Together these used 18 vCPU-minutes and 15 s of an H100."]}}